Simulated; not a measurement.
{"material": "amorphous N₅₄Si₄₆ at 2.994 g/cm³", "nominal_atomic_percent": {"N": 54.0, "Si": 46.0}, "how_its_cells_were_made": "Learned potentials (NEPs) cooled 6 melts of about 100 atoms (starting temperature 4400 to 5200 K) at 35 to 490 K/ps, at the stated density. Of several coolings of each, the amorphous one of lowest energy was annealed by the learned potential PET-MAD. The amorphous ones were 5 from NEP89 and 1 from the NEP fitted to PBEsol. VASP, in r²SCAN+rVV10 without spin, then relaxed each glass's atoms at 0 K. Springs hindered gas molecules from forming while it was hot. The density is an input. So fast a quench leaves far more dangling bonds than a real film has, and the composition may really crystallise or unmix.", "cell": "Number 1 of 6. One cell's values scatter about the glass's.", "atoms_in_the_cell": {"N": 54, "Si": 46}, "structure": {"method": "A learned potential's quench, last relaxed in r²SCAN+rVV10 by our DFT code.", "cubic_cell_side_angstrom": 10.434, "positions_angstrom": {"N": [[5.76, 6.95, 10.04], [5.03, 2.61, 6.46], [3.77, 6.07, 1.44], [8.77, 2.8, 3.26], [8.32, 7.63, 4.12], [4.5, 4.53, 9.59], [10.19, 8.78, 2.72], [2.54, 8.47, 6.88], [9.43, 9.29, 7.72], [6.47, 6.04, 5.25], [1.73, 4.28, 9.59], [0.04, 3.36, 7.37], [3.91, 7.61, 4.73], [7.12, 0.48, 7.11], [2.15, 8.53, 1.43], [3.23, 2.12, 8.72], [6.81, 5.35, 7.98], [0.84, 0.74, 9.83], [1.37, 6.03, 7.46], [2.33, 3.4, 6.58], [7.36, 5.11, 2.51], [0.47, 0.83, 2.15], [0.73, 7.45, 5.03], [0.93, 8.52, 9.3], [7.62, 9.86, 2.68], [9.07, 6.33, 6.54], [5.81, 9.5, 0.72], [6.33, 9.09, 5.19], [4.25, 4.8, 4.5], [8.1, 3.76, 6.18], [8.84, 2.11, 0.32], [8.1, 7.47, 1.17], [2.14, 9.73, 4.07], [1.09, 3.4, 2.7], [9.96, 6.01, 2.81], [9.29, 9.87, 0.28], [6.07, 1.18, 9.42], [7.04, 3.71, 10.29], [6.41, 2.97, 4.14], [5.06, 9.44, 7.96], [3.11, 7.15, 9.47], [6.41, 1.83, 1.75], [4.5, 6.47, 7.22], [2.09, 5.94, 3.16], [3.31, 10.04, 9.55], [7.15, 7.98, 7.7], [9.55, 4.91, 0.46], [3.31, 0.58, 6.25], [3.54, 2.14, 3.88], [4.77, 10.17, 3.34], [0.45, 4.67, 5.06], [2.99, 2.28, 0.77], [0.25, 1.78, 4.85], [5.91, 7.52, 2.78]], "Si": [[6.39, 2.01, 7.74], [6.35, 7.83, 1.05], [8.75, 3.69, 9.97], [8.86, 7.68, 7.66], [6.1, 0.15, 2.18], [8.8, 3.06, 7.72], [9.96, 7.46, 3.74], [0.74, 4.94, 3.4], [8.83, 0.56, 7.6], [7.94, 2.63, 4.88], [0.76, 3.13, 5.81], [1.2, 9.65, 2.57], [8.8, 9.0, 1.65], [2.93, 6.99, 7.74], [2.47, 1.13, 9.92], [10.4, 2.18, 3.18], [3.46, 0.47, 4.36], [1.42, 4.19, 7.9], [6.02, 6.83, 8.28], [4.3, 6.11, 10.29], [10.05, 0.94, 0.61], [7.03, 6.48, 3.66], [0.26, 6.99, 8.9], [2.28, 8.29, 5.11], [7.2, 3.27, 2.65], [4.75, 6.18, 5.49], [3.46, 2.19, 7.0], [9.2, 0.8, 5.4], [0.76, 5.47, 0.06], [3.47, 9.78, 7.44], [7.6, 5.37, 6.41], [6.44, 9.38, 6.89], [6.08, 4.04, 8.88], [10.21, 9.81, 9.18], [7.87, 9.33, 4.34], [0.26, 6.09, 6.02], [2.8, 2.93, 2.43], [5.15, 8.58, 3.96], [3.24, 3.42, 9.87], [8.7, 5.84, 1.64], [3.56, 5.07, 2.91], [4.84, 3.13, 4.79], [2.39, 8.61, 10.14], [7.04, 2.0, 0.18], [5.22, 10.13, 9.6], [2.14, 6.72, 1.63]]}}, "density": {"method": "It's an input.", "g_per_cm3": 2.99}, "pressure": {"method": "The static pressure at that density, in r²SCAN+rVV10 by our DFT code.", "known_error": "It was within 1.5 GPa of VASP's in 19 films. It depends on the quench, and isn't a prediction of a deposited film's stress.", "gpa": -4.1}, "thermal_conductivity": {"method": "Calculated by the harmonic theory of Allen and Feldman, in r²SCAN+rVV10 without spin, by our plane-wave PAW DFT code. That relaxed the cell's atoms again at its volume, to 0.003 eV/Å, and found its force constants by perturbation theory, at 500 eV and the k-point (¼, ¼, ¼). They were interpolated to 4×4×4 wavevectors, with the long-ranged forces of the Born charges. A mode's diffusivity sums its couplings to the others by the heat flux, and we gave that sum's delta function a Gaussian's standard deviation of 1.8 meV, which is four spacings of the lower half of the modes. The modes have Bose–Einstein statistics, and the structure is frozen at every temperature. Anharmonicity, the long free paths of sound waves, any electrons' heat and a film's interfaces are left out.", "known_error": "It failed its check, and can read far too low. For 17 films of silicon nitride, silicon and carbon at room temperature, it gave a median 0.7 of the measured value, and 0.4 to 1.0 for eight in ten. It told them apart no better than one constant does. Hydrogenated silicon came out at a third of the measured value, and a bulk diamond-like carbon at under a tenth. Three carbon films read 0.8 to 1.5 at room temperature, and 0.4 to 0.9 at 100 K.", "cautions": ["Some of these results are doubtful; see the notes after them."], "at_300_k_w_per_m_k": 1.44, "along_x_y_and_z_at_300_k_w_per_m_k": [1.39, 1.52, 1.42], "by_temperature_w_per_m_k": {"100 K": 0.531, "150 K": 0.863, "200 K": 1.12, "250 K": 1.3, "300 K": 1.44, "400 K": 1.62, "500 K": 1.73, "600 K": 1.8}, "notes_on_the_results": {"cautions": ["In this cell, halving or doubling the Gaussian changes the value at 300 K by 11%.", "In this cell, halving or doubling the Gaussian changes the value at 100 K by 25%."]}}, "dielectric_response": {"method": "Perturbation theory in r²SCAN+rVV10 by our DFT code, on a shifted 2×2×2 mesh, with the ions' part from the harmonic modes at Γ. One soft mode can dominate that part in a cell.", "known_error": "These weren't checked against measurements, and defect levels in a quenched cell's gap can inflate them. In 16 cells the electronic constant was a median 7% above that of a method in VASP, and the static one 11%.", "electronic_dielectric_constant": 5.13, "static_dielectric_constant": 10.6, "mean_born_charges_e": {"N": -2.61, "Si": 3.06}}, "run_times": ["r²SCAN+rVV10 relaxation, perturbation theory with a field and Allen–Feldman sums in our DFT code (100 atoms): 538 s on 16 vCPUs (AMD EPYC)."]}